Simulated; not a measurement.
{"formula": "C", "space_group": "Fd-3m", "property": "the optical frequencies, with the atoms that move in each", "method": {"name": "lattice dynamics at Γ, starting from the crystal as relaxed in rev-vdW-DF2", "program": "VASP 6.6.1", "run_in": "rev-vdW-DF2", "as_run": ["VASP calculated the vibrations at Γ from displacements in rev-vdW-DF2, for the relaxed crystal."], "in_general": "The harmonic frequencies at the zone centre of the primitive cell are calculated in the ground state's own method and magnetic order, for a metal or an insulator. They leave out the longitudinal shift, anharmonicity and the rest of the zone, so they can't show that a crystal is stable. Against 15 or more crystals' measurements, r²SCAN's and HSE06's highest frequency was typically 2 or 3% off, more if soft. Our DFT code gives the force constants, or VASP the forces on displaced atoms, from which our own scripts take them. The scripts impose the crystal's symmetry and the acoustic sum rule, and find the modes."}, "notes": ["VASP calculated the vibrations at Γ from displacements in rev-vdW-DF2, for the relaxed crystal."], "values": {"lowest_optical_vibration_at_Γ_in_cm⁻¹": 1296, "highest_vibration_at_Γ_without_the_longitudinal_shift_in_cm⁻¹": 1296}, "structure": {"origin_choice": 2, "cell": {"a": 3.566}, "sites": [["C", "8a", 0.125, 0.125, 0.125]], "relaxed_in": "rev-vdW-DF2", "starting_structure": "a measured one from the Crystallography Open Database"}, "notes_on_the_results": {"notes": ["Optical vibrations at Γ in cm⁻¹: 1296 (×3).", "The root mean square of all the frequencies at Γ, with the three acoustic ones as zero, is 916 cm⁻¹."]}, "run_times": {"this_calculation": ["VASP, rev-vdW-DF2 forces in one displaced cell for Γ phonons (2 atoms, 9×9×9 k-mesh): 11 s on 16 vCPUs (Intel Xeon)."]}}